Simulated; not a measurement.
{"formula": "YB4", "space_group": "P4/mbm", "property": "cell", "units": {"volume": "Å³ per atom", "a": "Å", "c": "Å"}, "notes": ["A calculated cell leaves out zero-point and thermal expansion, unless its method names them.", "The starting structure is a calculated one from the Materials Project, with 20 atoms in the primitive cell.", "A method without structure_from relaxed the crystal itself. Its time sums all of its runs on this crystal, with any search of magnetic orders. A method with structure_from starts from that ground state, whose runs its time leaves out, and so does one with relaxed_again_from, which then relaxes the crystal by its own method. Runs on elements and free atoms, which many crystals share, are mostly left out too. Machines differ, so like runs' times can differ severalfold. K-points are counted before symmetry."], "calculated": {"learned potentials": [{"method": "MACE-MPA-0 (a learned potential that was trained on PBE), at its own relaxed structure and not DFT's", "program": "UPET 0.3.1; MACE 0.3.16; ASE 3.30", "calculation": "a look by learned potentials", "values": {"volume": 10.21}, "vCPU_hours": 0.25, "longest_run": "The learned potentials MACE-MPA-0, PET-MAD, PET-OMat and PET-OMATPES, relaxation in each (20 atoms): 40 s on 4 vCPUs (AMD EPYC)", "time_is_shared_with": ["PET-MAD", "PET-OMATPES", "PET-OMat"]}, {"method": "PET-MAD (a learned potential that was trained on r²SCAN), at its own relaxed structure and not DFT's", "program": "UPET 0.3.1; MACE 0.3.16; ASE 3.30", "calculation": "a look by learned potentials", "values": {"volume": 10.18}, "vCPU_hours": 0.25, "longest_run": "The learned potentials MACE-MPA-0, PET-MAD, PET-OMat and PET-OMATPES, relaxation in each (20 atoms): 40 s on 4 vCPUs (AMD EPYC)", "time_is_shared_with": ["PET-OMATPES", "PET-OMat", "MACE-MPA-0"]}, {"method": "PET-OMat (a learned potential that was trained on PBE), at its own relaxed structure and not DFT's", "program": "UPET 0.3.1; MACE 0.3.16; ASE 3.30", "calculation": "a look by learned potentials", "values": {"volume": 10.14}, "vCPU_hours": 0.25, "longest_run": "The learned potentials MACE-MPA-0, PET-MAD, PET-OMat and PET-OMATPES, relaxation in each (20 atoms): 40 s on 4 vCPUs (AMD EPYC)", "time_is_shared_with": ["PET-MAD", "PET-OMATPES", "MACE-MPA-0"]}, {"method": "PET-OMATPES (a learned potential that was trained on r²SCAN), at its own relaxed structure and not DFT's", "program": "UPET 0.3.1; MACE 0.3.16; ASE 3.30", "calculation": "a look by learned potentials", "values": {"volume": 10.16}, "vCPU_hours": 0.25, "longest_run": "The learned potentials MACE-MPA-0, PET-MAD, PET-OMat and PET-OMATPES, relaxation in each (20 atoms): 40 s on 4 vCPUs (AMD EPYC)", "time_is_shared_with": ["PET-MAD", "PET-OMat", "MACE-MPA-0"]}], "the local density approximation": [{"method": "LDA", "program": "our DFT code", "values": {"volume": 9.71, "a": 7.007, "c": 3.957}, "vCPU_hours": 0.16, "longest_run": "Our DFT code, LDA relaxation (20 atoms, 192 k-points, 5 steps): 23 s on 16 vCPUs (Intel Xeon)"}], "GGAs": [{"method": "BLYP", "program": "our DFT code", "values": {"volume": 10.37, "a": 7.148, "c": 4.062}, "vCPU_hours": 0.076, "longest_run": "Our DFT code, BLYP single point (20 atoms, 160 k-points, spin-polarised, light settings): 13 s on 4 vCPUs (Intel Xeon)"}, {"method": "PBE", "program": "VASP 6.6.1", "values": {"volume": 10.14, "a": 7.102, "c": 4.022}}, {"method": "PBE", "program": "our DFT code", "values": {"volume": 10.14, "a": 7.103, "c": 4.021}, "vCPU_hours": 0.082, "longest_run": "Our DFT code, PBE single point (20 atoms, 160 k-points, spin-polarised, light settings): 12 s on 4 vCPUs (Intel Xeon)"}, {"method": "PBEsol", "program": "our DFT code", "values": {"volume": 9.95, "a": 7.063, "c": 3.99}, "vCPU_hours": 0.071, "longest_run": "Our DFT code, PBEsol single point (20 atoms, 160 k-points, spin-polarised, light settings): 10 s on 4 vCPUs (Intel Xeon)"}, {"method": "PBEsol", "program": "VASP 6.6.1", "values": {"volume": 9.95, "a": 7.063, "c": 3.991}}, {"method": "revPBE", "program": "our DFT code", "values": {"volume": 10.3, "a": 7.138, "c": 4.042}, "vCPU_hours": 0.064, "longest_run": "Our DFT code, revPBE single point (20 atoms, 400 k-points): 8 s on 4 vCPUs (AMD EPYC)"}, {"method": "RPBE", "program": "our DFT code", "values": {"volume": 10.34, "a": 7.148, "c": 4.049}, "vCPU_hours": 0.11, "longest_run": "Our DFT code, RPBE single point (20 atoms, 160 k-points, spin-polarised, light settings): 13 s on 4 vCPUs (Intel Xeon)"}], "GGAs with dispersion forces": [{"method": "BEEF-vdW", "program": "VASP 6.6.1", "values": {"volume": 10.14, "a": 7.102, "c": 4.019}}, {"method": "optB86b-vdW", "program": "VASP 6.6.1", "values": {"volume": 10.1, "a": 7.093, "c": 4.013}}, {"method": "PBE+D3", "program": "our DFT code", "values": {"volume": 9.9, "a": 7.049, "c": 3.986}, "vCPU_hours": 0.14, "longest_run": "Our DFT code, PBE+D3 single point with band energies (20 atoms, 216 k-points, bands at 138 k-points): 21 s on 16 vCPUs (Intel Xeon)"}, {"method": "rev-vdW-DF2", "program": "VASP 6.6.1", "values": {"volume": 10.07, "a": 7.087, "c": 4.011}}, {"method": "revPBE+D3", "program": "our DFT code", "values": {"volume": 9.83, "a": 7.031, "c": 3.976}, "vCPU_hours": 0.073, "longest_run": "Our DFT code, revPBE+D3 single point (20 atoms, 160 k-points, spin-polarised, light settings): 12 s on 4 vCPUs (Intel Xeon)"}, {"method": "rVV10", "program": "VASP 6.6.1", "values": {"volume": 10.2, "a": 7.113, "c": 4.034}}, {"method": "vdW-DF-cx", "program": "VASP 6.6.1", "values": {"volume": 10.08, "a": 7.093, "c": 4.006}}, {"method": "vdW-DF2", "program": "VASP 6.6.1", "values": {"volume": 10.42, "a": 7.155, "c": 4.071}}, {"method": "vdW-DF3-opt2", "program": "VASP 6.6.1", "values": {"volume": 10.03, "a": 7.078, "c": 4.004}}], "meta-GGAs": [{"method": "LAK", "program": "VASP 6.6.1", "values": {"volume": 10.24, "a": 7.123, "c": 4.035}}, {"method": "MS2", "program": "VASP 6.6.1", "values": {"volume": 10.03, "a": 7.07, "c": 4.012}}, {"method": "revTPSS", "program": "VASP 6.6.1", "values": {"volume": 10.01, "a": 7.076, "c": 3.998}}, {"method": "r²SCAN", "program": "our DFT code", "values": {"volume": 10.13, "a": 7.103, "c": 4.018}, "vCPU_hours": 0.15, "longest_run": "Our DFT code, r²SCAN single point (20 atoms, 160 k-points, light settings): 17 s on 4 vCPUs (Intel Xeon)"}, {"method": "r²SCAN", "program": "VASP 6.6.1", "values": {"volume": 10.13, "a": 7.102, "c": 4.016}}, {"method": "r²SCAN", "program": "ABINIT 10.8.3", "values": {"volume": 10.13, "a": 7.104, "c": 4.017}}, {"method": "r²SCAN+D3", "program": "our DFT code", "values": {"volume": 10.02, "a": 7.077, "c": 4.002}, "vCPU_hours": 0.25, "longest_run": "Our DFT code, r²SCAN+D3 single point with band energies (20 atoms, 216 k-points, bands at 115 k-points): 31 s on 16 vCPUs (Intel Xeon)"}, {"method": "r²SCAN+D4", "program": "our DFT code", "values": {"volume": 10.04, "a": 7.083, "c": 4.004}, "vCPU_hours": 0.19, "longest_run": "Our DFT code, r²SCAN+D4 relaxation (20 atoms, 180 k-points, 6 steps): 24 s on 16 vCPUs (Intel Xeon)"}, {"method": "r²SCAN+rVV10", "program": "our DFT code", "values": {"volume": 10.09, "a": 7.095, "c": 4.011}, "vCPU_hours": 0.13, "longest_run": "Our DFT code, r²SCAN+rVV10 single point (20 atoms, 160 k-points, light settings): 9 s on 4 vCPUs (Intel Xeon)"}, {"method": "SCAN", "program": "VASP 6.6.1", "values": {"volume": 10.07, "a": 7.084, "c": 4.015}}], "hybrid functionals": [{"method": "B3LYP", "program": "our DFT code", "values": {"volume": 10.21, "a": 7.112, "c": 4.038}, "vCPU_hours": 0.54, "longest_run": "Our DFT code, B3LYP relaxation (20 atoms, 54 k-points, 5 steps): 94 s on 16 vCPUs (AMD EPYC)"}, {"method": "HSE06", "program": "our DFT code", "values": {"volume": 10.05, "a": 7.08, "c": 4.008}, "vCPU_hours": 0.47, "longest_run": "Our DFT code, HSE06 relaxation (20 atoms, 54 k-points, 6 steps): 77 s on 16 vCPUs (AMD EPYC)"}, {"method": "HSE06", "program": "VASP 6.6.1", "values": {"volume": 10.04, "a": 7.085, "c": 4}}, {"method": "HSE06+D3", "program": "our DFT code", "values": {"volume": 9.76, "a": 7.015, "c": 3.967}, "vCPU_hours": 0.54, "longest_run": "Our DFT code, HSE06+D3 relaxation (20 atoms, 54 k-points, 6 steps): 89 s on 16 vCPUs (AMD EPYC)"}, {"method": "HSEsol", "program": "our DFT code", "values": {"volume": 9.91, "a": 7.052, "c": 3.986}, "vCPU_hours": 0.54, "longest_run": "Our DFT code, HSEsol relaxation (20 atoms, 54 k-points, 6 steps): 91 s on 16 vCPUs (AMD EPYC)"}, {"method": "PBE0", "program": "our DFT code", "values": {"volume": 10.04, "a": 7.077, "c": 4.008}, "vCPU_hours": 0.57, "longest_run": "Our DFT code, PBE0 relaxation (20 atoms, 54 k-points, 5 steps): 80 s on 16 vCPUs (AMD EPYC)"}, {"method": "r²SCAN0", "program": "our DFT code", "values": {"volume": 10.05, "a": 7.082, "c": 4.008}, "vCPU_hours": 0.63, "longest_run": "Our DFT code, r²SCAN0 relaxation (20 atoms, 54 k-points, 6 steps): 1.9 min on 16 vCPUs (AMD EPYC)"}, {"method": "r²SCANh", "program": "our DFT code", "values": {"volume": 10.1, "a": 7.093, "c": 4.015}, "vCPU_hours": 0.49, "longest_run": "Our DFT code, r²SCANh relaxation (20 atoms, 54 k-points, 6 steps): 80 s on 16 vCPUs (AMD EPYC)"}]}, "without_a_value": [{"methods": ["AM05 in VASP"], "why": "Our set-up doesn't run it."}, {"methods": ["optB88-vdW in VASP"], "why": "Our set-up doesn't run it."}, {"methods": ["r²SCAN-L in VASP"], "why": "Our set-up doesn't run it."}, {"methods": ["OFR2 in VASP"], "why": "Our set-up doesn't run it."}]}